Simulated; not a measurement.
{"formula": "Zr2In", "space_group": "C2/m", "property": "relaxed structure and formation energy", "method": {"name": "r²SCAN", "program": "dft", "known_error": "On alloys and other crystals with few anions or none in our tests, it missed measured formation enthalpies by 0.05 eV per atom and volumes by 1.5% on average. Its competing phases and elements may have used any of our builds. Put on one zero, their energies agreed within 0.13 meV per atom in nine of ten, but about one magnetic run in fifty ended in another state."}, "notes": ["A learned potential took the relaxation's first steps, and DFT finished it. No distortion of lower symmetry was looked for, except any that an order of spins or orbitals brings, so the crystal may be unstable against one.", "The hull is built from a list of measured and predicted phases of these elements, in the same method. Most of those were relaxed by a learned potential and then loosely by DFT, which in a few left the potential's cell as it was.", "In our tests the cohesive energies of 22 transition metals missed by 0.4 eV per atom on average, and a compound carries its elements' errors in proportion.", "The states at the Fermi level are averaged over about 0.1 eV.", "A label such as Zr1 counts that element's sites, in the structure's order.", "The formation energy is relative to ω-Zr (lower in r²SCAN than its usual form) and tetragonal In."], "structure": {"cell": {"a": 11.973, "b": 3.283, "c": 7.172, "beta": 104.76}, "sites": [["Zr", "4i", 0.1432, 0, 0.0332], ["Zr", "4i", 0.1892, 0, 0.627], ["In", "4i", 0.4706, 0, 0.6993]], "relaxed_in": "r²SCAN", "before_relaxation": {"source": "a calculated one from the Alexandria database", "space_group": "C2/m", "cell": {"a": 12.031, "b": 3.266, "c": 7.199, "beta": 104.6}, "sites": [["Zr", "4i", 0.1418, 0, 0.0302], ["Zr", "4i", 0.1919, 0, 0.6308], ["In", "4i", 0.4701, 0, 0.697]]}}, "values": {"formation_energy_eV_per_atom": -0.301, "energy_above_hull_meV_per_atom": 49, "cohesive_energy_eV_per_atom": 4.89, "band_gap_eV": 0.0, "states_at_fermi_level_per_eV_per_atom": 0.52, "unenhanced_sommerfeld_coefficient_mJ_per_K2_per_mol_of_atoms": 1.22, "density_g_per_cm3": 7.24, "volume_Å3_per_atom": 22.72, "magnetic_order": "none", "dimensions_of_bonding": 3, "is_polar": false, "nearest_neighbours_Å": {"Zr–Zr": 3.08, "Zr–In": 3.09}, "neighbours": {"Zr1": "4 In (2 at 3.09 and 2 at 3.19 Å) and 8 Zr at 3.10 to 3.34 Å [anticuboctahedron]", "Zr2": "7 Zr at 3.08 to 3.28 Å and 5 In (2 at 3.09, 2 at 3.24 and 1 at 3.28 Å) [anticuboctahedron]", "In": "9 Zr at 3.09 to 3.28 Å and 3 In (1 at 3.11 and 2 at 3.28 Å) [anticuboctahedron]"}, "lowest_mixture_of_other_formulas": [{"formula": "Zr5In3", "space_group": "I4/mcm", "share_of_atoms": 0.667, "formation_energy_eV_per_atom": -0.375, "structure_is_by_analogy": true}, {"formula": "Zr3In", "space_group": "Pm-3m", "share_of_atoms": 0.333, "formation_energy_eV_per_atom": -0.298, "structure_is_from": "the Materials Project"}], "energy_above_that_mixture_meV_per_atom": 49}, "notes_on_the_results": {"notes": ["Another structure of this formula, one built by analogy in space group P6_3/mmc, lies 40 meV per atom below the crystal. That structure has a formation energy of −0.340 eV per atom and 22.4 Å³ per atom, and is listed with 6 atoms in its primitive cell. On its own mesh of k-points, that structure's gap is zero in r²SCAN.", "No lower state came from starting with parallel spins."]}, "run_times": {"relaxation_and_ground_state": ["The learned potential PET-MAD, first guess at the structure, which DFT may not use (6 atoms): 12 s on 4 vCPUs (AMD EPYC).", "r²SCAN single point, 4 runs (6 atoms): from 8 s (240 k-points, light settings) to 14 s (240 k-points, spin-polarised, light settings) on 4 vCPUs (Intel Xeon), summing to 46 s.", "r²SCAN single point (6 atoms, 768 k-points): 12 s on 16 vCPUs (Intel Xeon).", "r²SCAN relaxation (6 atoms, 288 k-points, 8 steps): 14 s on 16 vCPUs (Intel Xeon).", "r²SCAN single point with band energies (6 atoms, 400 k-points, bands at 447 k-points): 26 s on 16 vCPUs (Intel Xeon).", "Together these used 18 vCPU-minutes."]}}